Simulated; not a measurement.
{"formula": "In2Zr2TiS6", "space_group": "C2/m", "property": "plasma frequency and Fermi velocity", "method": {"name": "r²SCAN", "program": "The DFT code and BoltzTraP2 26.3.1", "known_error": "In our tests on 28 metals, its plasma frequencies missed the measured ones by 13% in the median and were mostly too high, most of all in the magnets Fe and FeSn, at 1.7 and 2.6 times the measured."}, "notes": ["BoltzTraP2 interpolated the bands from 602 irreducible k-points. The sums over the Fermi surface are at 300 K, without spin–orbit coupling, averaged over magnetic domains. The plasma frequency is Drude's, unscreened. All electrons are taken to have one mean free path λ, which isn't calculated. Correlations that make electrons heavier are left out.", "These are the figures of the magnetic order that is given, and can change much with that order.", "The remaining notes are on the crystal's structure and ground state.", "Without a U, r²SCAN can turn an insulating sulfide or selenide with moments into a metal, as r²SCAN did GaV₄S₈ in our tests, though most such metals had no gap in HSE06 either.", "r²SCAN can give a metal moments that are too large, or that the real one lacks, and can choose the wrong order."], "caution": "The crystal's structure or ground state is in some doubt; see the notes after the results.", "structure": {"cell": {"a": 6.273, "b": 10.81, "c": 7.855, "beta": 105.7}, "sites": [["In", "4g", 0, 0.1674, 0], ["Zr", "4h", 0, 0.3299, 0.5], ["Ti", "2c", 0, 0, 0.5], ["S", "4i", 0.2568, 0, 0.3065], ["S", "8j", 0.2326, 0.1641, 0.6982]], "relaxed_in": "r²SCAN", "starting_structure": "a calculated one from the Alexandria database"}, "values": {"plasma_frequency_eV": 1.39, "rms_fermi_velocity_1e5_m_per_s": 2.79, "resistivity_times_mean_free_path_1e-16_ohm_m2": 74.2, "lowest_plasma_frequency_eV": 0.77, "highest_plasma_frequency_eV": 1.77, "resistivity_times_mean_free_path_along_best_axis_1e-16_ohm_m2": 47.2, "resistivity_times_mean_free_path_along_worst_axis_1e-16_ohm_m2": 208}, "ground_state": {"method": "r²SCAN", "program": "dft", "energy_above_hull_meV_per_atom": 43, "magnetic_order": "antiferromagnetic"}, "notes_on_the_results": {"notes": ["The plasma frequency is 1.77 eV at 2° from a, 1.44 along b and 0.77 at 2° from the normal to the ab plane, with a root mean square of 1.39. On their own k-mesh, these sums have 0.22 states per eV and atom at the Fermi level.", "The resistivity times λ is 47.2 × 10⁻¹⁶ Ω m² at 4° from a, 69.2 along b and 208 at 4° from the normal to the ab plane, with a harmonic mean of 74.2.", "The remaining notes are on the crystal's structure and ground state.", "A non-collinear magnetic order, of which none was calculated, is likely to be lower."]}, "run_times": {"this_property": ["r²SCAN single point with band energies, 5 runs (22 atoms, 192 k-points, spin-polarised): from 1.8 min (bands at 218 k-points) to 2.7 min (bands at 602 k-points) on 16 vCPUs (AMD EPYC), summing to 11 min.", "BoltzTraP2, band interpolation and Boltzmann transport, 3 runs (22 atoms, 12 bands): from 3 s (82 irreducible k-points) to 3 s (602 irreducible k-points) on 4 vCPUs (AMD EPYC), summing to 9 s.", "Together these used 3.0 vCPU-hours."]}}